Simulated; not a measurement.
{"material": "amorphous In₆₁Ga₃₉ oxide", "nominal_atomic_percent": {"Ga": 15.6, "In": 24.4, "O": 60.0}, "how_its_cells_were_made": "The learned potential PET-MAD-S 1.6 cooled 6 melts of about 100 atoms (starting temperature 3300 to 3600 K) at 72 to 240 K/ps, with its pressure corrected to DFT's, to 45% of their starting temperature, and then to 300 K in a few ps. VASP, in r²SCAN+rVV10 without spin, then relaxed each glass's atoms and volume at 0 K. Springs kept the hot anions from pairing. So fast a quench leaves more disorder than a real glass has, and the composition may really crystallise or unmix.", "cell": "Number 2 of 6. One cell's values scatter about the glass's.", "atoms_in_the_cell": {"Ga": 15, "In": 25, "O": 60}, "structure": {"method": "A learned potential's quench, last relaxed in r²SCAN+rVV10 by our DFT code.", "cubic_cell_side_angstrom": 10.768, "positions_angstrom": {"Ga": [[6.3, 0.05, 6.03], [1.46, 6.03, 10.14], [9.39, 1.43, 4.3], [10.63, 6.65, 5.3], [5.08, 7.22, 2.82], [5.94, 7.9, 5.56], [6.99, 8.67, 8.39], [7.39, 2.68, 6.52], [1.57, 1.92, 3.32], [4.52, 3.91, 2.82], [3.69, 1.49, 0.77], [6.75, 6.89, 10.76], [10.39, 4.29, 3.22], [7.81, 4.05, 10.06], [5.8, 2.08, 9.04]], "In": [[10.68, 3.32, 6.51], [1.23, 0.49, 6.63], [9.13, 0.28, 1.36], [2.07, 6.4, 2.56], [0.75, 8.4, 8.43], [0.74, 9.52, 3.18], [6.53, 1.41, 3.2], [5.75, 5.47, 7.5], [3.95, 10.35, 8.42], [8.04, 8.31, 3.19], [8.99, 0.86, 8.88], [3.86, 7.85, 10.15], [4.54, 4.81, 10.6], [0.46, 3.2, 0.16], [7.6, 4.91, 4.22], [9.01, 6.25, 7.79], [3.78, 10.3, 3.24], [2.42, 5.84, 6.8], [3.18, 8.65, 5.72], [9.55, 6.28, 0.74], [3.72, 2.33, 5.58], [9.06, 9.37, 6.03], [6.22, 10.09, 0.48], [1.04, 10.73, 10.59], [2.67, 2.85, 8.53]], "O": [[6.94, 7.34, 7.04], [7.93, 7.48, 9.44], [6.59, 6.84, 3.9], [5.24, 6.43, 9.4], [10.1, 7.88, 6.96], [10.69, 9.6, 1.21], [9.95, 8.36, 4.15], [8.9, 5.97, 5.54], [3.3, 1.21, 7.31], [3.1, 6.25, 0.46], [3.3, 2.87, 3.65], [0.71, 5.8, 1.14], [8.04, 7.5, 1.29], [4.79, 3.62, 8.91], [0.79, 2.15, 7.94], [1.79, 4.29, 9.75], [4.67, 8.54, 4.08], [8.94, 5.19, 2.62], [4.21, 3.25, 1.11], [5.02, 0.77, 4.66], [8.92, 2.47, 7.46], [8.47, 1.79, 2.64], [7.59, 1.32, 5.16], [5.05, 0.51, 1.8], [2.73, 9.56, 10.06], [10.76, 10.32, 8.71], [5.05, 9.52, 6.66], [6.65, 5.06, 0.4], [2.23, 1.73, 10.38], [1.46, 2.16, 5.23], [3.3, 4.02, 6.79], [7.39, 10.1, 2.33], [2.22, 9.51, 7.37], [5.5, 9.15, 9.42], [0.0, 0.73, 3.21], [0.75, 3.22, 2.25], [2.37, 6.95, 8.67], [6.03, 1.59, 7.27], [9.52, 4.4, 10.54], [7.61, 4.83, 8.38], [8.04, 10.45, 10.38], [10.6, 6.86, 9.6], [10.08, 0.34, 5.76], [7.73, 10.17, 7.54], [0.3, 5.31, 6.92], [7.21, 9.28, 5.03], [2.43, 8.44, 2.55], [4.44, 6.76, 6.26], [5.4, 7.91, 1.09], [4.79, 0.88, 9.99], [10.19, 1.43, 10.66], [9.62, 3.27, 4.66], [2.45, 0.74, 2.07], [0.72, 5.56, 3.97], [1.66, 7.29, 5.54], [7.39, 2.29, 9.88], [4.05, 5.71, 2.95], [6.5, 4.18, 5.95], [6.22, 3.53, 3.28], [2.21, 10.23, 4.69]]}}, "density": {"method": "The volume that VASP's r²SCAN+rVV10 gave after the learned potential's quench.", "known_error": "It was 4% from the measured density (root mean square) in 45 oxide glasses and dense films.", "g_per_cm3": 6.49}, "thermal_conductivity": {"method": "Calculated by the harmonic theory of Allen and Feldman, in r²SCAN+rVV10 without spin, by our plane-wave PAW DFT code. That relaxed the cell's atoms again at its volume, to 0.003 eV/Å, and found its force constants by perturbation theory, at 500 eV and Γ. They were interpolated to 4×4×4 wavevectors, with the long-ranged forces of the Born charges. A mode's diffusivity sums its couplings to the others by the heat flux, and we gave that sum's delta function a Gaussian's standard deviation of 1 meV, which is four spacings of the lower half of the modes. The modes have Bose–Einstein statistics, and the structure is frozen at every temperature. Anharmonicity, the long free paths of sound waves, any electrons' heat and a film's interfaces are left out.", "known_error": "It usually reads low, and it failed its check on films. For about 55 bulk oxide glasses at room temperature, it gave a median 0.8 of the measured value, and 0.65 to 1.1 for eight in ten. About a quarter of those were measured as diffusivities, which we multiplied by our own heat capacities. For 19 oxide and nitride films the median was 0.8 too, but that range was 0.5 to 1.6, and it predicted the changes between one laboratory's films no better than assuming none. In–Zn and In–Ga–Zn oxides read 0.45 to 0.75, and no oxide of Hf or Zr could be checked. Other temperatures are nearly unchecked, and the cold values can be much lower still, as Si₃N₄'s was at 100 K.", "at_300_k_w_per_m_k": 0.821, "along_x_y_and_z_at_300_k_w_per_m_k": [0.866, 0.805, 0.793], "by_temperature_w_per_m_k": {"100 K": 0.451, "150 K": 0.599, "200 K": 0.702, "250 K": 0.772, "300 K": 0.821, "400 K": 0.881, "500 K": 0.913, "600 K": 0.932}}, "dielectric_response": {"method": "Perturbation theory in r²SCAN+rVV10 by our DFT code, on a shifted 2×2×2 mesh, with the ions' part from the harmonic modes at Γ. One soft mode can dominate that part in a cell.", "known_error": "These weren't themselves checked against measurements. In 356 oxide cells both constants were a median 2% above those of a method in VASP, whose static constant erred by about 25% against measured oxides. That one was 1.6 to 1.8 times too high for five of nine films with much La or Zr, and only 0.4 to 0.6 of the four highest measured constants, those of Nb₂O₅, SrTa₂O₆, LaLuO₃ and a bismuth borate.", "electronic_dielectric_constant": 4.29, "static_dielectric_constant": 17.1, "mean_born_charges_e": {"Ga": 3.01, "In": 3.28, "O": -2.12}}, "notes_on_the_results": {"remarks": ["1 of the 6 melts showed Bragg peaks at first, and ended amorphous only when cooled again, faster."]}, "run_times": ["r²SCAN+rVV10 relaxation, perturbation theory with a field and Allen–Feldman sums in our DFT code (100 atoms): 750 s on 16 vCPUs (AMD EPYC)."]}